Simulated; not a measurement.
{"formula": "Li2PtSb", "space_group": "F-43m", "property": "relaxed structure and formation energy", "method": {"name": "r²SCAN", "program": "our DFT code", "known_error": "On compounds other than oxides and halides in our tests, it missed measured formation enthalpies by 0.06 eV per atom and volumes by 1.6% on average. Its competing phases and elements may have used one too. Put on one zero, their energies agreed within 0.13 meV per atom in nine of ten, but about one magnetic run in fifty ended in another state."}, "notes": ["A learned potential took the relaxation's first steps, and DFT finished it. No distortion of lower symmetry was looked for, except any that an order of spins or orbitals brings, so the crystal may be unstable against one.", "The values with spin–orbit coupling rest on a further run, with no atom moved. All the others leave it out. In our tests on six compounds, our DFT code and VASP differed by 0.01 eV per atom on average in the coupling's effect on the formation energy.", "The hull is built from a list of measured and predicted phases of these elements, in the same method. Most of those were relaxed by a learned potential and then loosely by DFT, which in a few left the potential's cell as it was.", "In our tests the cohesive energies of 22 transition metals missed by 0.4 eV per atom on average, and a compound carries its elements' errors in proportion.", "The states at the Fermi level are averaged over about 0.1 eV.", "A label such as Li1 counts that element's sites, in the structure's order.", "The formation energy is relative to bcc Li, fcc Pt and rhombohedral Sb.", "Our list of phases has no other structure of this formula, so none was compared."], "values": {"formation_energy_eV_per_atom": -0.735, "energy_above_hull_meV_per_atom": 0, "cohesive_energy_eV_per_atom": 3.58, "band_gap_eV": 0.0, "states_at_fermi_level_per_eV_per_atom": 0.3, "unenhanced_sommerfeld_coefficient_mJ_per_K2_per_mol_of_atoms": 0.7, "density_g_per_cm3": 8.75, "volume_Å3_per_atom": 15.7, "magnetic_order": "none", "formation_energy_with_spin_orbit_eV_per_atom": -0.716, "band_gap_with_spin_orbit_eV": 0.0, "states_at_fermi_level_with_spin_orbit_per_eV_per_atom": 0.29, "dimensions_of_bonding": 3, "is_polar": false, "nearest_neighbours_Å": {"Li–Li": 2.73, "Li–Pt": 2.73, "Li–Sb": 2.73}, "neighbours": {"Li1": "4 Li at 2.73 Å, 4 Sb at 2.73 Å and 6 Pt at 3.15 Å", "Li2": "4 Li at 2.73 Å, 4 Pt at 2.73 Å and 6 Sb at 3.15 Å", "Pt": "10 Li (4 at 2.73 and 6 at 3.15 Å) and 4 Sb at 2.73 Å", "Sb": "10 Li (4 at 2.73 and 6 at 3.15 Å) and 4 Pt at 2.73 Å"}, "lowest_mixture_of_other_formulas": [{"formula": "LiPtSb", "space_group": "P4_2/mmc", "share_of_atoms": 0.5, "formation_energy_eV_per_atom": -0.722, "structure_is_from": "our own calculations"}, {"formula": "Li3Sb", "space_group": "P6_3/mmc", "share_of_atoms": 0.333, "formation_energy_eV_per_atom": -0.742, "structure_is_from": "the Materials Project"}, {"formula": "LiPt", "space_group": "P-6m2", "share_of_atoms": 0.167, "formation_energy_eV_per_atom": -0.641, "structure_is_from": "the Materials Project"}], "energy_above_that_mixture_meV_per_atom": -19}, "structure": {"cell": {"a": 6.309}, "sites": [["Li", "4a", 0, 0, 0], ["Li", "4c", 0.25, 0.25, 0.25], ["Pt", "4b", 0.5, 0.5, 0.5], ["Sb", "4d", 0.75, 0.75, 0.75]], "relaxed_in": "r²SCAN", "before_relaxation": {"source": "a calculated one from the Materials Project", "space_group": "F-43m", "cell": {"a": 6.301}, "sites": [["Li", "4a", 0, 0, 0], ["Li", "4c", 0.25, 0.25, 0.25], ["Pt", "4b", 0.5, 0.5, 0.5], ["Sb", "4d", 0.75, 0.75, 0.75]]}}, "notes_on_the_results": {"notes": ["The relaxed crystal is itself among the listed phases, one from the Materials Project, and the Materials Project or the COD lists a sample in its space group.", "No moments survive from a start with parallel spins."]}, "run_times": {"relaxation_and_ground_state": ["Our DFT code, r²SCAN single point, 3 runs (4 atoms): from 4 s (8×8×8 k-mesh, light settings) to 5 s (8×8×8 k-mesh, spin-polarised, light settings) on 4 vCPUs (AMD EPYC), summing to 14 s.", "Our DFT code, r²SCAN relaxation, 2 runs (4 atoms): 6 s (9×9×9 k-mesh, 4 steps) and 11 s (15×15×15 k-mesh, 5 steps) on 4 vCPUs (AMD EPYC).", "Our DFT code, r²SCAN single point with band energies (4 atoms, 9×9×9 k-mesh, bands at 132 k-points): 8 s on 4 vCPUs (AMD EPYC).", "Our DFT code, r²SCAN single point with density of states (4 atoms, 13×13×13 k-mesh): 8 s on 4 vCPUs (AMD EPYC).", "Our DFT code, r²SCAN+SOC single point with density of states (4 atoms, 13×13×13 k-mesh): 7 s on 16 vCPUs (AMD EPYC).", "Together these used 5.0 vCPU-minutes."]}}